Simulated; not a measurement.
{"formula": "YMn4B", "space_group": "P6/mmm", "property": "electric field gradients and quadrupole couplings", "method": {"name": "r²SCAN", "program": "dft", "known_error": "In our tests on 74 crystals, none a known magnet or with a U, 83 quadrupole couplings lay typically 10% from the measured ones, but small ones can be far off, and in four salts with nearly degenerate d orbitals Fe's Mössbauer splittings were mostly 1.6 to 3 times too large."}, "notes": ["The gradients are for atoms at rest. Vzz is the tensor's principal value of largest size. A coupling is the size of eQVzz/h, for the isotope's tabulated quadrupole moment Q (Stone, IAEA, INDC(NDS)-0833, 2021). A site's number counts its element's sites in the structure's order.", "The gradients are those of the magnetic state, whose order, uneven filling of the orbitals or slight distortion can give a site a gradient or an asymmetry that the structure's symmetry forbids. Where it makes a site's atoms differ, the largest is given. An NQR line leaves out the hyperfine field of that order, which would split it.", "The remaining notes are on the crystal's structure and ground state.", "r²SCAN can give a metal moments that are too large, or that the real one lacks, and can choose the wrong order.", "r²SCAN's large moments on Mn made several metals' volumes over 5% too large in our tests."], "caution": "Some of these results are doubtful; see the notes after them.", "values": {"sites": {"Y1": {"Vzz_1e21_V_per_m2": -2.18, "asymmetry": 0.0}, "Y2": {"Vzz_1e21_V_per_m2": -1.25, "asymmetry": 0.0}, "Mn1": {"Vzz_1e21_V_per_m2": -6.78, "asymmetry": 0.0, "isotope": "55Mn", "quadrupole_coupling_size_MHz": 54.1, "highest_NQR_line_MHz": 16.2}, "Mn2": {"Vzz_1e21_V_per_m2": 4.42, "asymmetry": 0.92, "isotope": "55Mn", "quadrupole_coupling_size_MHz": 35.3, "highest_NQR_line_MHz": 9.46}, "B": {"Vzz_1e21_V_per_m2": -0.4, "asymmetry": 0.0, "Vzz_axis": "along c", "isotope": "11B", "quadrupole_coupling_size_MHz": 0.391, "highest_NQR_line_MHz": 0.195}}}, "structure": {"cell": {"a": 5.316, "c": 7.171}, "sites": [["Y", "1a", 0, 0, 0], ["Y", "1b", 0, 0, 0.5], ["Mn", "2c", "1/3", "2/3", 0], ["Mn", "6i", 0.5, 0, 0.2929], ["B", "2d", "1/3", "2/3", 0.5]], "relaxed_in": "r²SCAN", "starting_structure": "a calculated one from the Alexandria database"}, "ground_state": {"method": "r²SCAN", "program": "dft", "energy_above_hull_meV_per_atom": 79, "magnetic_order": "ferrimagnetic"}, "notes_on_the_results": {"notes": ["By Löwdin's projections, B's p orbital along the axis of Vzz holds 1.02 electrons, and the two across it 0.98 each on average. These counts move charge from anions to cations, so they compare only between sites with like neighbours, and to about 0.03 electron. In our tests an imbalance of under 0.2 electron followed the gradient poorly.", "At Y1, Y2, Mn1 and Mn2, a coarser mesh of k-points may change the gradient by up to a quarter, or by 0.04 × 10²¹ V/m² where it is small.", "Where the asymmetry is near 1, Vzz's sign and axis say little."]}, "run_times": {"this_property": ["r²SCAN single point with electric field gradients, 2 runs (12 atoms, spin-polarised): 24 s (700 k-points) and 34 s (1,296 k-points) on 16 vCPUs (AMD EPYC).", "r²SCAN single point (12 atoms, 700 k-points, spin-polarised): 31 s on 16 vCPUs (AMD EPYC).", "Together these used 24 vCPU-minutes."]}}